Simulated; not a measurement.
{"formula": "C14H14N12O6Zn", "space_group": "P-1", "property": "band gap under pressure", "method": {"name": "r²SCAN+rVV10, from cells of slightly less and more volume with the shape and atoms relaxed, at 0 K", "program": "dft", "known_error": "In our tests of r²SCAN on nine mostly stiff crystals without moments, the gap's dE/d ln V was on average 1.0 eV from the measured one and its dE/dP 7 meV per GPa, though a soft crystal's error per GPa can be many times that."}, "notes": ["Its molecules, chains or layers are only weakly bound to one another, so the modulus, and any slope per GPa, is rough.", "The remaining notes are on the crystal's structure and ground state.", "The gap in r²SCAN+rVV10 is typically 20 to 30% too narrow, by our tests."], "caution": "Some of these results are doubtful; see the notes after them.", "structure": {"cell": {"a": 7.336, "b": 7.934, "c": 8.598, "alpha": 90.79, "beta": 95.72, "gamma": 115.65}, "sites": [["Zn", "1a", 0, 0, 0], ["C", "2i", 0.1553, 0.2563, 0.4936], ["C", "2i", 0.1636, 0.8841, 0.7275], ["C", "2i", 0.1699, 0.7959, 0.5887], ["C", "2i", 0.1616, 0.164, 0.3561], ["C", "2i", 0.1993, 0.5989, 0.1982], ["C", "2i", 0.2153, 0.7873, 0.1438], ["C", "2i", 0.3308, 0.3354, 0.6133], ["O", "2i", 0.0553, 0.7741, 0.0635], ["O", "2i", 0.3107, 0.1684, 0.0032], ["O", "2i", 0.3739, 0.9328, 0.1838], ["N", "2i", 0.0106, 0.723, 0.4793], ["N", "2i", 0.0029, 0.0973, 0.245], ["N", "2i", 0.3517, 0.4566, 0.7333], ["N", "2i", 0.3931, 0.6037, 0.2583], ["N", "2i", 0.4735, 0.5074, 0.1868], ["N", "2i", 0.491, 0.2967, 0.6158], ["H", "2i", 0.0993, 0.5625, 0.2908], ["H", "2i", 0.1335, 0.4911, 0.1021], ["H", "2i", 0.2944, 0.9428, 0.8153], ["H", "2i", 0.2948, 0.1446, 0.3349], ["H", "2i", 0.3067, 0.7837, 0.5658], ["H", "2i", 0.359, 0.2957, 1.0497], ["H", "2i", 0.3649, 0.1005, 0.0764]], "relaxed_in": "r²SCAN+rVV10", "starting_structure": "a measured one from the Crystallography Open Database"}, "values": {"gap_slope_with_pressure_meV_per_GPa": -8.9, "gap_slope_with_log_volume_eV": 0.14, "least_direct_gap_slope_with_log_volume_eV": 0.35, "hydrostatic_bulk_modulus_GPa": 15.3}, "ground_state": {"method": "r²SCAN+rVV10", "program": "dft", "energy_above_hull_meV_per_atom": 254, "band_gap_eV": 2.99, "magnetic_order": "none"}, "notes_on_the_results": {"notes": ["With 2% less and more volume (steps of 0.02 in ln V), and the shape and atoms relaxed, the pressure changes by +0.33 and −0.28 GPa, which is a bulk modulus of 15.3 GPa. Each 1% of volume changes a by 0.35%, b by 0.11% and c by 0.62%, and the angles too.", "The r²SCAN+rVV10 gap changes by −6 meV when squeezed and by 0 meV when stretched, so dE/d ln V is 0.14 eV and dE/dP is −8.9 meV per GPa. The two sides differ, so that slope is rough.", "The least direct gap changes by −6 meV when squeezed and by +8 meV when stretched, so its dE/d ln V is 0.35 eV and its dE/dP is −22.8 meV per GPa.", "A slope of under 1 eV in the volume is within the method's error, so even its sign is unsure.", "The remaining notes are on the crystal's structure and ground state.", "Its volume ends 7% smaller than in the measured structure from which it began. The calculation leaves out thermal and zero-point expansion."]}, "run_times": {"this_property": ["r²SCAN+rVV10 relaxation in a fixed cell, 11 runs (47 atoms, 100 k-points): from 28 s (1 step) to 2.0 min (12 steps) on 16 vCPUs (AMD EPYC), summing to 13 min.", "r²SCAN+rVV10 single point with band energies, 3 runs (47 atoms): from 16 s (24 k-points, bands at 50 k-points) to 16 s (3×3×3 k-mesh, bands at 51 k-points) on 16 vCPUs (AMD EPYC), summing to 48 s.", "Together these used 3.7 vCPU-hours."]}}